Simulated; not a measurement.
{"formula": "CdScPuO6", "space_group": "P-31c", "property": "relaxed structure and formation energy", "method": {"name": "r²SCAN", "program": "dft", "known_error": "On compounds of Pa to Cm in our tests, with or without rVV10, it missed over 50 measured formation enthalpies by 0.07 to 0.08 eV per atom and 147 volumes by 2.2% on average."}, "notes": ["A learned potential took the relaxation's first steps, and DFT finished it. No distortion of lower symmetry was looked for, except any that an order of spins or orbitals brings, so the crystal may be unstable against one.", "The values with spin–orbit coupling rest on a further run, with no atom moved and the spins started along c. All the others leave it out. With Pa to Cm we haven't tested the coupling's effect on the formation energy against measurement, and it can differ much between functionals and between programs.", "The hull is built from a list of measured and predicted phases of these elements, in the same method. Most of those were relaxed by a learned potential and then loosely by DFT, which in a few left the potential's cell as it was.", "In our tests the cohesive energies of 22 transition metals missed by 0.4 eV per atom on average, and a compound carries its elements' errors in proportion.", "In our tests the cohesive energies of Th to Cm missed by up to 1 eV per atom.", "The density takes Pu's mass number as 244.", "Our list of phases has no other structure of this formula, so none was compared.", "A partly filled 5f shell has several states in r²SCAN, and a calculation can end in one that is up to 0.1 eV per atom above the lowest, with another gap and another ranking of the magnetic orders.", "The moments on plutonium are the spins alone, without the orbital moment, which opposes the spin and is usually as large or larger. The real moments on plutonium, and their order, may be quite different, or they may vanish.", "Plutonium has no stable isotope, so this crystal is radioactive.", "With spin–orbit coupling a gap in r²SCAN is usually too narrow, so it needn't be nearer the real one than the gap without.", "r²SCAN can choose the wrong magnetic order, or give one to a crystal that really has none."], "caution": "Some of these results are doubtful; see the notes after them.", "structure": {"cell": {"a": 5.469, "c": 9.318}, "sites": [["Cd", "2b", 0, 0, 0], ["Sc", "2c", "1/3", "2/3", 0.25], ["Pu", "2d", "2/3", "1/3", 0.25], ["O", "12i", 0.0149, 0.365, 0.6369]], "relaxed_in": "r²SCAN", "before_relaxation": {"source": "a calculated one from the Alexandria database", "space_group": "P-31c", "cell": {"a": 5.517, "c": 9.524}, "sites": [["Cd", "2b", 0, 0, 0], ["Sc", "2c", "1/3", "2/3", 0.25], ["Pu", "2d", "2/3", "1/3", 0.25], ["O", "12i", 0.0149, 0.3656, 0.6381]]}}, "values": {"formation_energy_eV_per_atom": -2.497, "energy_above_hull_meV_per_atom": 53, "cohesive_energy_eV_per_atom": 5.32, "band_gap_eV": 1.6, "gap_is_direct": false, "least_direct_gap_eV": 1.74, "density_g_per_cm3": 6.85, "volume_Å3_per_atom": 13.41, "magnetic_order": "ferromagnetic", "kind_of_order_is_decided_in_this_method": false, "net_moment_μB_per_formula_unit": 1.0, "formation_energy_with_spin_orbit_eV_per_atom": -2.569, "band_gap_with_spin_orbit_eV": 1.39, "dimensions_of_bonding": 3, "is_polar": false, "nearest_neighbours_Å": {"Pu–O": 2.0, "Sc–O": 2.11, "Cd–O": 2.34}, "neighbours": {"Cd": "6 O at 2.34 Å [CdO₆ octahedron, angles 87 to 93°]", "Sc": "6 O at 2.11 Å [ScO₆ octahedron, angles 77 to 97°]", "Pu": "6 O at 2.00 Å [PuO₆ octahedron, angles 82 to 95°]", "O": "1 Pu at 2.00 Å, 1 Sc at 2.11 Å and 1 Cd at 2.34 Å"}, "shortest_distances_of_other_pairs_Å": {"Sc–Pu": 3.16, "Cd–Sc": 3.92, "Cd–Pu": 3.92}, "lowest_mixture_of_other_formulas": [{"formula": "CdPuO4", "space_group": "Cmmm", "share_of_atoms": 0.667, "formation_energy_eV_per_atom": -2.216, "structure_is_by_analogy": true}, {"formula": "Sc2O3", "space_group": "Ia-3", "share_of_atoms": 0.278, "formation_energy_eV_per_atom": -3.857, "structure_is_from": "the Materials Project"}, {"formula": "O2", "space_group": "C2/m", "share_of_atoms": 0.056, "formation_energy_eV_per_atom": -0.028, "structure_is_from": "the Materials Project"}], "energy_above_that_mixture_meV_per_atom": 53}, "notes_on_the_results": {"notes": ["The lowest orders that were compared lie within 1 meV per magnetic atom of each other, so in this method the crystal would order only below about 10 K, if at all, unless other pairs of spins couple more strongly.", "Through its 6 O, Cd shares corners with 6 Sc and 6 Pu. Through its 6 O, Sc shares edges with 3 Pu, and corners with 6 Cd. Through its 6 O, Pu shares edges with 3 Sc, and corners with 6 Cd.", "The formation energy is relative to hcp Cd, hcp Sc (ferromagnetic in r²SCAN, unlike the real metal; the moments lower that metal by about 40 meV per Sc atom), distorted δ-Pu (not its usual form, antiferromagnetic in r²SCAN, unlike the real metal) and O₂ molecules.", "The magnetic order is undecided, since the lowest states are too close to rank with confidence.", "The gap depends on the order: in r²SCAN and on the same k-points, another state, with opposed spins and no net moment, has a gap that is 0.09 eV wider.", "The band gap runs from the top of the valence bands at M in the minority spin to the bottom of the conduction bands at Γ in the other. The least direct gap within one spin lies at Γ. r²SCAN puts the filled 5f levels of plutonium too high and the empty ones too low, so the real gap may be much wider than r²SCAN's, as it was by 1.5 to 2 eV in our tests of three dioxides."]}, "run_times": {"relaxation_and_ground_state": ["The learned potential PET-OMat, first guess at the structure, which DFT may not use (18 atoms): 11 s on 4 vCPUs (AMD EPYC).", "r²SCAN single point, 6 runs (18 atoms): from 9 s (48 k-points, light settings) to 38 s (100 k-points, spin-polarised, light settings) on 4 vCPUs (Intel Xeon), summing to 2.6 min.", "r²SCAN single point, 12 runs (spin-polarised): from 21 s (36 atoms, 24 k-points, light settings) to 1.9 min (36 atoms, 48 k-points, light settings) on 16 vCPUs, summing to 9.0 min.", "r²SCAN relaxation (18 atoms, 48 k-points, spin-polarised, 4 steps): 29 s on 16 vCPUs (Intel Xeon).", "r²SCAN single point with band energies, 2 runs (18 atoms, 196 k-points, spin-polarised): 19 s (bands at 53 k-points) and 25 s (bands at 9 k-points) on 16 vCPUs.", "r²SCAN single point with band energies (18 atoms, 48 k-points, bands at 13 k-points, spin-polarised): 38 s on 4 vCPUs (Intel Xeon).", "r²SCAN+SOC single point with band energies, 2 runs (18 atoms, 48 k-points): 49 s (bands at 13 k-points) and 5.3 min (with a search for the band edges over many further k-points) on 16 vCPUs.", "Together these used 4.6 vCPU-hours."]}}